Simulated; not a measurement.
{"fragment": "Al(N(CH3)2)Cp", "formula": "AlC7H11N", "abbreviations": {"Cp": "cyclopentadienyl, C5H5"}, "face": "Al₃Sc(111)", "about": "Part of a network of reactions for the thermal atomic layer deposition of Al3Sc on itself. The slab was cut from the crystal at rev-vdW-DF2's lattice (a = 4.094 Å), and is 7.3 Å thick, with its lowest 50% of atoms held and Al and Sc outermost. In rev-vdW-DF2 it had the lowest surface energy of 9 endings of 5 low-index faces that aren't polar, each in its smallest cell, at chemical potentials midway between those of the film's equilibria with its two neighbouring solids. In rev-vdW-DF2's tests of this slab with Cl, CO and an adatom, a finer k-mesh than the energies' moved an energy of adsorption by up to 0.03 eV (2.3%), a wider cell (where the site was the same) by 0.04 eV (2.8%), and more held layers by 0.11 eV (7.6%), where the percentages are of those energies' mean size.", "method": "Plane-wave PAW DFT. rev-vdW-DF2 made the structures and vibrations, from starts that learned potentials proposed, and r²SCAN+rVV10, optB88-vdW and RPBE are single points on those structures. optB88-vdW is close kin to rev-vdW-DF2, so their agreement shows little, and RPBE has no dispersion, so it binds large fragments too weakly. A star marks what is adsorbed. Each fragment is alone in its cell on a clean face, where a film that grows is crowded and rough. Energies are electronic, with no zero-point energy unless they say so. The slab is Al48Sc16, with its lowest 32 atoms held, in a cell of 1.16 nm² by 25 Å, with a dipole correction. Its k-mesh is 2×2 shifted for structures and 3×3 shifted for energies, which are extrapolated from a Gaussian smearing of 0.2 eV. Each energy had a search for lower electronic states. rev-vdW-DF2's also tested for a magnet, and the other methods have spin only where it found one. Free molecules and solids were relaxed in rev-vdW-DF2 too, in cells and meshes of their own, and each method has one cutoff for them and the slab. Atoms count as bonded within 1.22 times the sum of their covalent radii plus 0.1 Å, and hollows of different stacking aren't told apart. Wavenumbers are with the slab held still, so by the reduced mass the stretch of a bond to one of its atoms is too low, by up to about half where that atom is much the lighter.", "search": "The learned potential PET-MAD relaxed 112 starts, which were made by docking it at random sites. It then tried 96 changes to the lowest. Another learned potential relaxed 144 more starts. DFT relaxed 5 of the proposed structures.", "known_errors": ["Against 9 binding energies of H, O and small molecules on Ru, Rh and Ir, derived from measurements, the mean absolute error was 0.33 eV (29% of the mean size) in rev-vdW-DF2, 0.49 (43%) in r²SCAN+rVV10, 0.33 (29%) in optB88-vdW and 0.29 (25%) in RPBE. In rev-vdW-DF2, all of them were too strong. RPBE's error is mostly that of NH₃ and two alkanes, which it binds too weakly or not at all. In rev-vdW-DF2, 7 differences between them of over 0.2 eV (0.61 on average) were 25% off, and 100% had the right sign. So rev-vdW-DF2 missed our pass mark (0.2 eV and 25%, with differences under 50% off and 85% right in sign). Trends between faces are barely tested. No measured case had a halogen, a precursor or a large ligand, or was on Mo or a compound.", "In all 26 whole reactions that were checked against tabulated enthalpies (of metal halides, carbonyls and RuO₄), all four methods put the way from the gaseous precursor to the film too far uphill, by a mean 1.6 to 1.9 eV a molecule (47% to 57% of the mean size). Their spread doesn't show this error, and how it's shared among the steps is unknown.", "A random 75 early fragments were searched again, about three times as hard and from another seed. In rev-vdW-DF2 that found a state over 0.1 eV lower (3% of a mean formation energy) in 6 of them, by at most 0.8 eV. The larger ones among them had had about 50 to 65 starts on PET-MAD, where later ones have 112."], "first_starts_that_became_something_else_on_PET-MAD": {"Al(N(CH3)2)* + (Cp)*": 3}, "formation_energy_eV": {"reaction": "Al(solid) + 7 CH4(g) + NH3(g) → Al(N(CH3)2)(Cp)* + 10 H2(g)", "rev-vdW-DF2": 5.83, "r²SCAN+rVV10": 6.75, "optB88-vdW": 5.59, "RPBE": 8.26, "range": "2.67 eV, 40% of their mean size (1.16 eV without RPBE)", "signs": "agree"}, "in_rev-vdW-DF2": {"bonded": "Al to 3 Al and 1 Sc; N to 1 Al; C to 1 Sc", "bonds_to_the_slab_Å": {"Al1–Al(s)": [2.66, 2.67, 2.99], "Al1–Sc(s)": [3.18], "N6–Al(s)": [2.09], "C17–Sc(s)": [2.79]}, "own_bonds_Å": {"Al1–N6": 1.97, "C2–N6": 1.48, "N6–C7": 1.48, "Al1–C11": 2.21, "Al1–C13": 2.22, "C11–C13": 1.45, "C13–C15": 1.42, "C15–C17": 1.42, "C11–C19": 1.42, "C17–C19": 1.42}, "bader_charge_e": -0.64, "bader_charges_e": {"Al1": 1.08, "C2": 0.29, "N6": -1.48, "C7": 0.29, "C11": -0.32, "C13": -0.31, "C15": -0.09, "C17": -0.19, "C19": -0.09}, "work_function_eV": {"clean": 4.43, "with_it": 3.65}, "d_band_centre_of_the_bonded_atoms_when_clean_eV": 1.95, "largest_move_of_a_slab_atom_Å": 0.25, "wavenumbers_cm-1": "43 59 65 76 108 133 149 156 175 201 204 269 286 289 322 384 438 490 568 591 743 751 782 824 830 851 878 879 982 1000 1006 1039 1049 1071 1090 1112 1128 1190 1235 1338 1348 1371 1397 1413 1415 1418 1432 1436 1449 2877 2880 2938 2939 2953 2957 3030 3117 3122 3131 3138", "poses_and_their_eV_above_it_on_the_structures_mesh": [["Al to 3 Al and 1 Sc; N to 1 Al; C to 1 Sc", 0.0], ["Al to 2 Al and 1 Sc; N to 1 Sc; C to 1 Sc", 0.03]], "structure_Å": "Al1 0.00 0.00 1.96; C2 -1.22 -2.45 2.96; H3 -2.13 -2.02 2.51; H4 -1.28 -3.55 2.89; H5 -1.20 -2.17 4.03; N6 -0.01 -1.95 2.26; C7 1.18 -2.46 2.97; H8 1.24 -3.56 2.90; H9 1.16 -2.18 4.04; H10 2.10 -2.04 2.53; C11 -0.71 0.85 3.88; H12 -1.35 0.14 4.39; C13 0.74 0.86 3.87; H14 1.38 0.15 4.38; C15 1.16 2.04 3.23; H16 2.19 2.33 3.04; C17 0.00 2.76 2.82; H18 0.00 3.75 2.35; C19 -1.14 2.04 3.23; H20 -2.17 2.32 3.05; Sc(s) -0.01 2.53 0.04; Al(s) -0.01 -2.43 0.23; Al(s) -1.64 0.11 -0.13; Al(s) 1.63 0.11 -0.14"}, "run_times": ["a search for a fragment's poses with the learned potential PET-MAD (84 atoms): 795 s on 16 vCPUs (AMD EPYC).", "relaxations with a learned potential, and not DFT (84 atoms): 30 s on one shared H100.", "rev-vdW-DF2 relaxation of a slab, 6 runs (64 to 84 atoms): 17 to 572 s each on 16 vCPUs (AMD EPYC, Intel Xeon).", "rev-vdW-DF2 single point on a slab, with a search for lower electronic states, 4 runs (64 to 84 atoms): 14 to 451 s each on 16 vCPUs (AMD EPYC, Intel Xeon).", "r²SCAN+rVV10 single point on a slab, with a search for lower electronic states, 2 runs (64 to 84 atoms): 59 to 117 s each on 16 vCPUs (AMD EPYC, Intel Xeon).", "optB88-vdW single point on a slab, with a search for lower electronic states, 2 runs (64 to 84 atoms): 23 to 30 s each on 16 vCPUs (AMD EPYC).", "RPBE single point on a slab, with a search for lower electronic states, 2 runs (64 to 84 atoms): 12 to 22 s each on 16 vCPUs (AMD EPYC).", "rev-vdW-DF2 force constants of an adsorbate by finite differences in the DFT code, 4 runs (84 atoms): 241 to 428 s each on 16 vCPUs (AMD EPYC, Intel Xeon)."]}